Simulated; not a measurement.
{"formula": "Tm2ZnS4", "space_group": "Pnma", "property": "relaxed structure and ground state", "method": {"name": "MS2", "program": "VASP 6.6.1", "in_general": "The crystal is relaxed with density functional theory in VASP, a plane-wave PAW code, using MS2, a meta-GGA functional, with spin. DFT starts from a learned potential's guess (PET-MAD or PET-OMat) where that lies near the starting structure, and from the starting structure too where the guess goes far. A few collinear magnetic orders are tried wherever a moment survives, and the relaxation keeps the starting symmetry unless such an order lowers it. All this is at 0 K, for perfectly ordered crystals, without zero-point energy, spin–orbit coupling, a Hubbard U or long-range dispersion forces. VASP gives the energies, forces and stresses, and our own optimiser moves the atoms and the cell, with the stress corrected for the finite cutoff. In our tests, runs on one structure settled in states up to 0.17 eV per atom apart, and volumes were up to 8% too small.", "caveats": ["Tm's empty 4f level may really lie below the conduction band, and narrow the gap.", "Holding 4f in the core can leave false steps in formation energy against La and Lu, which keep it in the valence. We haven't measured them in MS2. A frozen 4f shell overstates the lanthanides' contraction. In our r²SCAN tests against measured cells, insulators' volumes were typically 2% too large with Pr or Nd and 1 to 2% too small with Dy to Tm, against 0.5% too large with Y, La or Lu.", "Our PAW files hold the 4f electrons of Tm in the core, as those of a trivalent ion, so its 4f moments and levels are left out unless a method treats that shell by name."]}, "notes": ["Tm is calculated as trivalent, with its 4f electrons held in the core, so their moment and levels are left out.", "Holding 4f in the core can leave false steps in formation energy against La and Lu, which keep it in the valence. We haven't measured them in MS2. A frozen 4f shell overstates the lanthanides' contraction. In our r²SCAN tests against measured cells, insulators' volumes were typically 2% too large with Pr or Nd and 1 to 2% too small with Dy to Tm, against 0.5% too large with Y, La or Lu. Tm's empty 4f level may really lie below the conduction band, and narrow the gap."], "structure": {"cell": {"a": 13.289, "b": 7.724, "c": 6.234}, "sites": [["Tm", "4a", 0, 0, 0], ["Tm", "4c", 0.2354, 0.25, 0.4981], ["Zn", "4c", 0.4088, 0.25, 0.9102], ["S", "4c", 0.0711, 0.25, 0.7445], ["S", "4c", 0.4098, 0.25, 0.2757], ["S", "8d", 0.168, 0.5114, 0.2435]], "relaxed_in": "MS2", "starting_structure": "a measured one from the Crystallography Open Database", "before_relaxation": {"space_group": "Pnma", "cell": {"a": 13.308, "b": 7.769, "c": 6.285}, "sites": [["Tm", "4a", 0, 0, 0], ["Tm", "4c", 0.2335, 0.25, 0.4944], ["Zn", "4c", 0.4074, 0.25, 0.9141], ["S", "4c", 0.0703, 0.25, 0.745], ["S", "4c", 0.41, 0.25, 0.279], ["S", "8d", 0.1682, 0.5129, 0.2421]]}}, "values": {"volume_Å3_per_atom": 22.85, "density_g_per_cm3": 5.52, "formation_energy_eV_per_atom": -1.796, "band_gap_eV": 2.62, "least_direct_gap_eV": 2.62, "magnetic_order_without_4f_moments": "none"}, "measured": ["Measured at an unlisted temperature: a = 13.308 Å, b = 7.769 Å and c = 6.285 Å (Lemoine et al., Acta Crystallographica C, 1990; COD 9007748). The relaxed volume is 1.5% smaller. In the measured cell, the relaxed fractional coordinates put every atom within 0.04 Å of its measured place."], "notes_on_the_results": {"notes": ["Relaxed Tm₂ZnS₄: space group Pnma, 28 atoms in the primitive cell, 22.85 Å³ per atom, 5.52 g/cm³", "Neighbours: Tm1 has 6 S (2 at 2.67, 2 at 2.68 and 2 at 2.70 Å) [TmS₆ octahedron, angles 84 to 96°]. Tm2 has 6 S (1 at 2.67, 1 at 2.70 and 4 at 2.72 Å) [TmS₆ octahedron, angles 83 to 96°]. Zn has 4 S (1 at 2.28, 2 at 2.35 and 1 at 2.36 Å) [ZnS₄ tetrahedron, angles 102 to 116°]. S1 has 1 Zn at 2.36 Å and 3 Tm (1 at 2.67 and 2 at 2.68 Å). S2 has 1 Zn at 2.28 Å and 3 Tm (2 at 2.67 and 1 at 2.70 Å). S3 has 1 Zn at 2.35 Å and 3 Tm (1 at 2.70 and 2 at 2.72 Å). The shortest Tm–Zn distance is 3.43 Å and Tm–Tm 3.86 Å.", "Formation energy: −1.796 eV per atom, from hcp Tm (space group P6_3/mmc), hcp Zn (space group P6_3/mmc) and orthorhombic S₈ (space group Fddd).", "Magnetism: no moments survive from a start with parallel spins. Tm's 4f moment is left out, since its 4f electrons are held in the core.", "Band gap (MS2): 2.62 eV, direct, at Γ."]}, "run_times": {"this_calculation": ["The learned potential PET-OMat, first guess at the structure, which DFT may not use (28 atoms): 7 s on 4 vCPUs (Intel Xeon).", "VASP, MS2 single point, 2 runs (28 atoms): 7.3 min (36 k-points) and 8.3 min (8 k-points, spin-polarised, light settings) on 16 vCPUs (AMD EPYC).", "The learned potential PET-OMat, finite-difference Hessian to precondition DFT's relaxation (28 atoms): 9 s on 4 vCPUs (Intel Xeon).", "VASP, MS2 relaxation (28 atoms, 8 k-points, 3 steps): 8.4 min on 16 vCPUs (AMD EPYC).", "VASP, MS2 single point with band energies (28 atoms, 18 k-points, bands at 40 k-points): 24 min on 16 vCPUs (AMD EPYC).", "Together these used 13 vCPU-hours."]}}